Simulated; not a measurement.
{"formula": "WCo5", "space_group": "P-62m", "property": "plasma frequency and Fermi velocity", "method": {"name": "r²SCAN", "program": "The DFT code and BoltzTraP2 26.3.1", "known_error": "In our tests on 28 metals, its plasma frequencies missed the measured ones by 13% in the median and were mostly too high, most of all in the magnets Fe and FeSn, at 1.7 and 2.6 times the measured."}, "notes": ["BoltzTraP2 interpolated the bands from 576 irreducible k-points. The sums over the Fermi surface are at 300 K, without spin–orbit coupling. The plasma frequency is Drude's, unscreened. All electrons are taken to have one mean free path λ, which isn't calculated. Correlations that make electrons heavier are left out.", "These are the figures of the magnetic order that is given, and can change much with that order.", "The remaining notes are on the crystal's structure and ground state.", "r²SCAN puts the magnetic metals Cr, Fe and Co too low in energy beside many of their compounds, so one that has been made can seem unstable, most of all where that element is among its competing phases.", "r²SCAN can give a metal moments that are too large, or that the real one lacks, and can choose the wrong order."], "structure": {"cell": {"a": 4.378, "c": 4.094}, "sites": [["W", "1a", 0, 0, 0], ["Co", "2c", "1/3", "2/3", 0], ["Co", "3g", 0.3497, 0, 0.5]], "relaxed_in": "r²SCAN", "starting_structure": "a calculated one from the Alexandria database"}, "values": {"plasma_frequency_eV": 3.98, "rms_fermi_velocity_1e5_m_per_s": 2.69, "resistivity_times_mean_free_path_1e-16_ohm_m2": 9.23, "lowest_plasma_frequency_eV": 3.79, "highest_plasma_frequency_eV": 4.35, "resistivity_times_mean_free_path_along_best_axis_1e-16_ohm_m2": 7.39, "resistivity_times_mean_free_path_along_worst_axis_1e-16_ohm_m2": 10.5, "spin_polarisation_of_current_percent": 11}, "ground_state": {"method": "r²SCAN", "program": "dft", "energy_above_hull_meV_per_atom": 169, "magnetic_order": "ferromagnetic"}, "notes_on_the_results": {"notes": ["The plasma frequency is 3.79 eV in the ab plane and 4.35 along c, with a root mean square of 3.98.", "The resistivity times λ is 10.5 × 10⁻¹⁶ Ω m² in the ab plane and 7.39 along c, with a harmonic mean of 9.23.", "The mean plasma frequency is 2.97 eV for the majority spin and 2.66 eV for the minority spin, which add in squares. In these sums the two spins have 0.29 and 0.66 states per eV and atom, with root-mean-square velocities of 3.65 and 2.15 × 10⁵ m/s. With one relaxation time, the current's spin polarisation is 11%, in favour of the majority spin."]}, "run_times": {"this_property": ["r²SCAN single point with band energies (6 atoms, 12×12×12 k-mesh, bands at 96 k-points, spin-polarised): 53 s on 4 vCPUs (Intel Xeon).", "r²SCAN single point with band energies, 4 runs (6 atoms, 12×12×12 k-mesh, spin-polarised): from 17 s (bands at 320 k-points) to 32 s (bands at 243 k-points) on 16 vCPUs, summing to 86 s.", "BoltzTraP2, band interpolation and Boltzmann transport, 3 runs (6 atoms, 13 bands): from 14 s (96 irreducible k-points) to 17 s (576 irreducible k-points) on 4 vCPUs (Intel Xeon), summing to 46 s.", "Together these used 30 vCPU-minutes."]}}